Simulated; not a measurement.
{"formula": "Sr3Sc2O6", "space_group": "I4/mmm", "property": "point defect", "of": {"defect": "Zr on Sc's site"}, "method": {"name": "DD-RSH-CAM supercell at one k-point, with the atoms held where r²SCAN left them after a search in PBEsol, and corrected for its size", "program": "VASP 6.6.1, with our DFT code for the band gap and the permittivities, and pydefect 0.10.1 for the correction", "known_error": "Seventeen donors' levels were 0.19 eV from measured ones on average, but the six deeper than 0.1 eV were 0.4 off and the worst 1.7."}, "notes": ["Charges from +1 to −1 were calculated, in a supercell of 99 atoms whose images lie 12.2 Å apart. There, at one mean-value k-point, away from Γ, VASP relaxed ten defect structures with PBEsol, and then, with r²SCAN, the best at each charge that the defect held. A relaxation stops, often at its first step in the second functional, once it is predicted to gain under 4 meV more in the first or 8 meV in the second, and that gain is counted. One that runs out of steps may have up to 50 meV left. The size correction (after Kumagai and Oba) uses a static permittivity of 14 to 30 by axis.", "VASP then ran DD-RSH-CAM on three of the defect's structures and on the perfect cell, with the atoms held. Those are the states that were stable in r²SCAN or might become so, with any other spin that lay lowest in PBEsol but that neither of the two could hold, and the hybrid hasn't tested any other charge. The valence-band top is the perfect cell's highest level, moved by r²SCAN's step from its k-point to the true top, and the gap of 5.5 eV is DD-RSH-CAM's by our DFT code. DD-RSH-CAM's share of exact exchange falls from 100% at short range to 27% at long range, which is the inverse of the crystal's electronic permittivity, and is half way between at 0.3 Å.", "Only the nearest neighbours are listed, so longer bonds may be left out.", "In our tests on nine oxides of Zn, Cd or main-group metals, DD-RSH-CAM's gap was always wider than the measured one, by 0.7 eV on average. So this gap may be too wide, and levels may lie nearer one edge or both than is given.", "The remaining notes are on the crystal's structure and ground state.", "The gap in r²SCAN is typically 20 to 30% too narrow, by our tests."], "caution": "Some of these results are doubtful; see the notes after them.", "values": {"host_band_gap_eV": 5.51, "stable_charges": [1, 0], "further_charges_may_be_stable": true, "transition_levels": [{"charges": "+1/0", "above_valence_band_eV": 4.61, "below_conduction_band_eV": 0.9}]}, "structure": {"cell": {"a": 4.056, "c": 20.066}, "sites": [["Sr", "2a", 0, 0, 0], ["Sr", "4e", 0, 0, 0.1811], ["Sc", "4e", 0, 0, 0.3986], ["O", "4e", 0, 0, 0.3013], ["O", "8g", 0, 0.5, 0.0826]], "relaxed_in": "r²SCAN", "starting_structure": "a calculated one, made by putting other elements into a structure from the Materials Project or the Crystallography Open Database and relaxing it with the learned potential PET-OMat"}, "ground_state": {"method": "r²SCAN", "program": "our DFT code", "energy_above_hull_meV_per_atom": 35, "magnetic_order": "none"}, "notes_on_the_results": {"notes": ["As the Fermi level rises through the gap, the defect's charge goes from +1 to 0. (+1/0) lies 4.61 eV above the valence-band top and 0.90 eV below the conduction-band bottom. No negative state was found to be stable in the gap (but no starting structure put a second electron into the first one's distortion).", "Counting from the valence-band top, the study from r²SCAN's energies, in HSE06's gap of 4.0 eV, has (+1/0) at 3.50 eV. That puts (+1/0) 0.55 eV below HSE06's conduction-band bottom. That study's energy at a charge of 0 isn't plain r²SCAN's, whose self-interaction tends to spread a carrier. The trapped electron's energy is taken from its orbital, as calculated in the same structure without that carrier. Not all of that study's levels are settled.", "At a charge of +1, it has 5 O at 1.95 to 2.05 Å, where Sc had 5 O at 1.95 to 2.06 Å. At a charge of 0, with one unpaired electron and 52% of the atoms' spin on one Zr and one Sc, it has 5 O at 2.00 to 2.06 Å, where Sc had 5 O at 1.95 to 2.06 Å.", "With self-interaction taken out, the study in r²SCAN traps an electron 0.55 eV from the conduction-band bottom, at a charge of 0. Methods can differ by half an eV or more on such a carrier, even on one structure.", "Where Zr has a partly filled d or f shell, its levels are less sure, since its structures and spins come from semilocal functionals, and a hybrid too can misplace such a shell. At a charge of −1 the extra electrons spread widely from each of the search's usual starting structures that settled in PBEsol, whose conduction band lies too low. So four distorted starting structures were relaxed again at a k-point where that band lies 0.34 eV higher. None gave a settled structure with those electrons localised in the gap. A DX centre isn't ruled out."]}, "run_times": {"this_property": ["Our DFT code, r²SCAN DFPT permittivity and Born charges with their ground state (11 atoms, 64 k-points, further k-points of its own for the field's response): 16 s on 4 vCPUs (AMD EPYC).", "Our DFT code, RPA@r²SCAN dielectric matrix at one q-point with its ground state (11 atoms, 9 k-points, 689 empty bands, 150 eV screening cutoff): 10 s on 16 vCPUs (AMD EPYC).", "Our DFT code, DD-RSH-CAM single point (11 atoms, 49 k-points): 17 s on 16 vCPUs (AMD EPYC).", "Our DFT code, DD-RSH-CAM's screened stand-in single point with band energies (11 atoms, 49 k-points, bands at 2 k-points): 41 s on 16 vCPUs (AMD EPYC).", "Our DFT code, r²SCAN single point (11 atoms, 64 k-points): 7 s on 4 vCPUs (AMD EPYC).", "Our DFT code, HSE06 single point with band energies (11 atoms, 49 k-points, bands at 2 k-points): 30 s on 16 vCPUs (AMD EPYC).", "Our DFT code, r²SCAN single point with band energies (11 atoms, 147 k-points, bands at 4 k-points): 10 s on 4 vCPUs (AMD EPYC).", "Our DFT code, r²SCAN DFPT Γ-point phonons, permittivity and Born charges with their ground state (11 atoms, 64 k-points, further k-points of its own for the field's response): 15 s on 16 vCPUs (AMD EPYC).", "pydefect, finite-size charge corrections, 18 runs: 2 to 4 s each on 4 vCPUs, summing to 50 s.", "Its runs, timed or not, include those on the perfect crystal, and the semilocal search for the defect's structures."]}}